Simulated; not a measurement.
{"formula": "SrGa2S4", "space_group": "Fddd", "property": "surface energy and band edges", "of": {"face": "(0 1 1)", "terminations": ["S, with 3 S at 0.24 Å beneath it as cut", "S, with 3 S at 0.20 Å beneath it as cut"]}, "method": {"name": "r²SCAN on a slab, with HSE06 for the band edges that are marked so", "program": "dft", "known_error": "In our tests on ten faces, ionisation energies were on average 0.4 eV off in HSE06 and 0.8 in r²SCAN, and up to 1.1 and 1.7 too low (MgO), and seven faces' affinities 0.3 and 0.4 eV off on average, and up to 0.9 and 1.2; the surface energy is untested."}, "notes": ["The band edges are the crystal's own, and leave out the face's states in the gap, which either side may hold.", "The cut breaks 8.9 Sr–S (3.11 to 3.14 Å) and 2.2 Ga–S (2.30 Å) bonds per nm², for the two new faces together.", "The slab's two sides differ, so its energy and stress are their means, and any pair of numbers is in the order of the terminations.", "The slab is bare and stoichiometric. A learned potential (PET-OMat) chose its cut and starting positions, from which r²SCAN relaxed it, with its middle held. A reconstruction may have been missed.", "The remaining notes are on the crystal's structure and ground state.", "The gap in r²SCAN is typically 20 to 30% too narrow, by our tests."], "caution": "Some of these results are doubtful; see the notes after them.", "values": {"mean_surface_energy_J_per_m2": 0.48, "ionisation_energy_eV": [6.79, 6.68], "electron_affinity_eV": [3.52, 3.41], "ionisation_energy_hse06_eV": [7.2, 7.09], "electron_affinity_hse06_eV": [3.21, 3.1], "filled_surface_states_above_valence_top_eV": 0.59, "mean_tensile_surface_stress_averaged_over_directions_N_per_m": 0.7, "outer_atoms_move_out_from_slab_middle_A": [{"S": -0.34}, {"S": -0.31}]}, "structure": {"origin_choice": 2, "cell": {"a": 12.257, "b": 20.592, "c": 21.041}, "sites": [["Sr", "8a", 0.125, 0.125, 0.125], ["Sr", "8b", 0.125, 0.125, 0.625], ["Sr", "16g", 0.125, 0.125, 0.3733], ["Ga", "32h", 0.0858, 0.3037, 0.2498], ["Ga", "32h", 0.1235, 0.2627, 0.7505], ["S", "32h", 0.0011, 0, 0.9182], ["S", "32h", 0.0012, 0.2503, 0.6685], ["S", "32h", 0.0062, 0.3451, 0.499], ["S", "32h", 0.0149, 0.0773, 0.751]], "relaxed_in": "r²SCAN", "starting_structure": "a calculated one from the Materials Project", "slab": {"atoms": 168, "thickness_A": 22.1, "surface_cell": {"a": 12.26, "b": 14.72, "gamma": 90.0}}}, "ground_state": {"method": "r²SCAN", "program": "dft", "energy_above_hull_meV_per_atom": 0, "magnetic_order": "none"}, "notes_on_the_results": {"notes": ["Relaxing moves S atoms by up to 1.6 Å, so the values are of a face that has rearranged, and may no longer end as it was cut."]}, "run_times": {"this_property": ["The learned potential PET-OMat, first guess at the structure, which DFT may not use (56 atoms): 11 s on 4 vCPUs (AMD EPYC).", "The learned potential PET-OMat, screening and relaxations of candidate slabs, 4 runs: from 52 s (at most 128 atoms, 1 face) to 7.2 min (at most 200 atoms, 4 faces) on 16 vCPUs (Intel Xeon), summing to 16 min.", "r²SCAN single point, 14 runs: from 7 s (56 atoms, 12 k-points) to 4.8 min (168 atoms, 4 k-points, cell with vacuum) on 16 vCPUs, summing to 17 min.", "r²SCAN single point (56 atoms, 1 k-point, cell with vacuum): 47 s on 4 vCPUs (Intel Xeon).", "r²SCAN relaxation in a fixed cell, 6 runs (4 k-points, cell with vacuum): from 24 s (56 atoms, 5 steps) to 4.6 min (112 atoms, 9 steps) on 16 vCPUs, summing to 14 min.", "r²SCAN single point with band energies, 4 runs: from 6 s (56 atoms, 9 k-points, bands at 1 k-point) to 10 min (168 atoms, 4 k-points, bands at 12 k-points, cell with vacuum) on 16 vCPUs, summing to 20 min.", "r²SCAN single point with band energies (56 atoms, 4 k-points, bands at 1 k-point): 46 s on 4 vCPUs (Intel Xeon).", "HSE06 single point with band energies (56 atoms, 4 k-points, bands at 2 k-points): 71 s on 32 vCPUs (Intel Xeon).", "HSE06 single point, 3 runs (cell with vacuum): from 49 s (56 atoms, 1 k-point) to 4.0 min (56 atoms, 4 k-points) on 16 vCPUs (Intel Xeon), summing to 6.8 min.", "Together these used 20 vCPU-hours.", "These runs were for 3 cuts of its faces together."]}}